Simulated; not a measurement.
{"formula": "CaAl2As2", "space_group": "R-3m", "property": "band gap", "method": {"name": "HSE06, without phonons or spin–orbit coupling, but for the values that name the coupling", "program": "dft"}, "notes": ["Coordinates of k are in the reciprocal axes of the conventional cell."], "structure": {"cell": {"a": 3.976, "c": 25.49}, "sites": [["Ca", "3a", 0, 0, 0], ["Al", "6c", 0, 0, 0.4497], ["As", "6c", 0, 0, 0.2577]], "relaxed_in": "r²SCAN", "starting_structure": "a calculated one, made by putting other elements into a structure from the Materials Project or the Crystallography Open Database and relaxing it with the learned potential PET-OMat"}, "values": {"band_gap_eV": 0.74, "gap_type": "indirect", "valence_top_at": "zone-boundary point k = (0, 0, 1.5)", "conduction_bottom_at": "zone-boundary point k = (0, 0.5, 1)", "least_direct_gap_eV": 1.6, "least_direct_gap_at": "zone-boundary point k = (0, 0, 1.5)", "band_gap_with_spin_orbit_eV": 0.73}, "ground_state": {"method": "r²SCAN", "program": "dft", "energy_above_hull_meV_per_atom": 34, "band_gap_eV": 0.49, "magnetic_order": "none"}, "notes_on_the_results": {"notes": ["The gap with spin–orbit coupling is HSE06's, less the 0.01 eV that the coupling takes from the gap in r²SCAN on this structure."], "on_the_method": {"known_error": "In our tests on 27 semiconductors to which it gave under 1 eV, HSE06 missed the measured gap by 0.2 eV on average."}}, "run_times": {"this_property": ["HSE06 single point with band energies (5 atoms, 196 k-points, bands at 2 k-points): 15 s on 16 vCPUs (AMD EPYC).", "r²SCAN+SOC single point with band energies (5 atoms, 196 k-points, with a search for the band edges over many further k-points): 9 s on 16 vCPUs (AMD EPYC).", "Together these used 6.4 vCPU-minutes.", "Of these, the runs added for a study of the band edges with spin–orbit coupling (methods run: r²SCAN+SOC) used 2.4 vCPU-minutes.", "A calculation may also rest on runs that weren't added for it."]}}